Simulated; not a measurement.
{"formula": "Rb3PdH5", "space_group": "P4/mbm", "property": "point defect", "of": {"defect": "Pd on Rb's site", "site_is_one_of": [["Rb", "2a", 0, 0, 0], ["Rb", "4h", 0.1841, 0.6841, 0.5]]}, "method": {"name": "r²SCAN supercell at one k-point, searched from several starting structures in PBEsol, corrected for its size, and set against HSE06's band edges", "program": "VASP 6.6.1, with our DFT code for the band edges and the permittivity, and pydefect 0.10.1 for the correction"}, "notes": ["Charges from +3 to −1 were calculated, in a supercell of 54 atoms whose images lie 9.8 Å apart. There, at one mean-value k-point, away from Γ, VASP relaxed 21 defect structures with PBEsol, and then, with r²SCAN, the best at each charge that the defect held. A relaxation stops, often at its first step in the second functional, once it is predicted to gain under 4 meV more in the first or 8 meV in the second, and that gain is counted. One that runs out of steps may have up to 50 meV left. The size correction (after Kumagai and Oba) uses a static permittivity of 7.9 to 8.9 by axis.", "Only the nearest neighbours are listed, so longer bonds may be left out.", "The remaining notes are on the crystal's structure and ground state.", "The gap in r²SCAN is typically 20 to 30% too narrow, by our tests."], "caution": "Some of these results are doubtful; see the notes after them.", "values": {"stable_charges": null, "transition_levels": null, "formation_energy_with_fermi_level_at_valence_band_top_eV": null, "formation_energy_with_fermi_level_in_mid_gap_eV": null}, "structure": {"cell": {"a": 7.727, "c": 6.024}, "sites": [["Rb", "2a", 0, 0, 0], ["Rb", "4h", 0.1841, 0.6841, 0.5], ["Pd", "2d", 0, 0.5, 0], ["H", "2b", 0, 0, 0.5], ["H", "8k", 0.3922, 0.8922, 0.1911]], "relaxed_in": "r²SCAN", "starting_structure": "a measured one, of the deuterated compound, from the Crystallography Open Database"}, "ground_state": {"method": "r²SCAN", "program": "our DFT code", "energy_above_hull_meV_per_atom": 0, "magnetic_order": "none"}, "notes_on_the_results": {"notes": ["The band edges are HSE06's, by our DFT code, 3.8 eV apart. Aligned by the mean electrostatic potential, HSE06's valence-band top lies 0.47 eV below r²SCAN's, and its conduction-band bottom 0.28 eV above r²SCAN's, whose gap is 3.05 eV with the supercell's settings. Unless it is said below, a deep level stays put while those edges move, so its depth changes by that edge's shift.", "The defect's levels aren't settled, since at a charge of +2 the whole cell rearranged.", "The study goes on without counting those runs of the defect, so none of the numbers below is settled. As the Fermi level rises through the gap, the defect's charge goes from +3 to +1, then 0, then −1. (+3/+1) lies 0.88 eV above the valence-band top and 2.92 eV below the conduction-band bottom. It takes more than one electron at once (negative U), and there the charge +2 lies 0.50 eV higher. (+1/0) lies 1.86 eV above the valence-band top and 1.95 eV below the conduction-band bottom. (0/−1) lies 2.43 eV above the valence-band top and 1.37 eV below the conduction-band bottom.", "At a charge of +1, it has 5 H at 1.62 to 1.94 Å, where Rb had 8 H at 2.83 to 2.98 Å (of which 3 H are now 3.59 to 3.92 Å away), and lies 1.0 Å off the site, and one H atom has moved 3.5 Å off its site. At a charge of 0, with one unpaired electron and 69% of the atoms' spin on two Pd, it has 5 H at 1.66 to 3.04 Å, where Rb had 8 H at 2.83 to 2.98 Å (of which 3 H are now 3.80 to 3.92 Å away), and lies 0.9 Å off the site, and one H atom has moved 1.8 Å towards the defect's site. At a charge of +3, it has 6 H at 1.65 to 1.80 Å, where Rb had 8 H at 2.83 to 2.98 Å (of which 2 H are now 3.58 to 3.68 Å away), and lies 0.8 Å off the site, and 3 H atoms have moved 2.4 to 2.8 Å off their sites. At a charge of −1, it has 5 H at 1.76 to 3.04 Å, where Rb had 8 H at 2.83 to 2.98 Å (of which 3 H are now 3.82 to 3.86 Å away), and lies 0.8 Å off the site, and one H atom has moved 1.5 Å towards the defect's site.", "Formation energy, not settled: 1.88 eV with the Fermi level in mid-gap (−1.74 eV at the valence-band top and 0.52 eV at the conduction-band bottom), with chemical potentials, counted from the elements at 0 K, of −0.42 eV for Pd and −0.03 eV for Rb, in equilibrium with solid RbH from the Materials Project and solid Rb₂PdH₂ (structure by analogy). By these energies the crystal can't form from H₂ at 1000 K and 1 bar (−0.71 eV for H), so the growth that needs the least of that gas is taken, whether or not it is the best. Where the energy is below zero, the defect would form until it had moved the Fermi level.", "At a charge of +1 the defect can capture an electron from the conduction-band bottom, which frees 1.95 eV. Its luminescence isn't settled, since its levels aren't, so these numbers are only for information. The atoms then rearrange, by 18.1 amu^½ Å in mass-weighted distance, and give 1.55 eV to phonons, so the emission peaks at 0.40 eV. Of that relaxation, 0.36 eV is the correction for the cell's size, mostly for the ions' polarisation beyond it. The motion and its forces are only those within the cell. An atom moves by 1.5 Å or more, so that distance is too long if a like site lies nearer. By the forces that set off that motion, the phonons' mean energy is 25 meV, and so the Huang–Rhys factor is 62. That makes the band 0.46 eV wide at half its height in the cold, and 0.69 eV at 300 K. The two states' parabolas cross 0.03 eV up, which is the classical barrier to capture without light. Any error in HSE06's gap passes into these energies.", "At a charge of +3, +2, +1, 0 and −1 at least one starting structure didn't settle, or rearranged the whole cell, and is left out. It didn't settle on every site, so a lower one may have been missed. Where Pd has a partly filled d or f shell, its levels are less sure, since r²SCAN misplaces such a shell.", "These further numbers aren't settled. Another state at a charge of +2 isn't counted, since the whole cell rearranged. If it is counted, then by r²SCAN's own states, at +3, +2, +1, 0 and −1, the uncounted state at a charge of +2 misses being stable by 0.47 eV."], "on_the_method": {"known_error": "This sort of defect wasn't checked systematically, but donors' levels deeper than 0.1 eV were 0.4 eV from measured ones on average, and anion vacancies' 0.6 eV; formation energies were 0.5 eV off for Schottky and Frenkel pairs, nearly all in halides, and a like calculation of neutral oxygen vacancies was 0.8 eV off."}}, "run_times": {"this_property": ["Our DFT code, r²SCAN single point (18 atoms, 36 k-points): 14 s on 4 vCPUs (Intel Xeon).", "Our DFT code, HSE06 single point with band energies (18 atoms, 3×3×3 k-mesh, bands at 2 k-points): 23 s on 16 vCPUs (AMD EPYC).", "Our DFT code, r²SCAN single point with band energies (18 atoms, 54 k-points, bands at 4 k-points): 17 s on 4 vCPUs (Intel Xeon).", "Our DFT code, r²SCAN DFPT Γ-point phonons, permittivity and Born charges with their ground state (18 atoms, 36 k-points, further k-points of its own for the field's response): 17 s on 16 vCPUs (AMD EPYC).", "pydefect, finite-size charge corrections, 25 runs: 2 s each on 4 vCPUs (AMD EPYC), summing to 50 s.", "Its runs, timed or not, include those on the perfect crystal, and any on an element, but not those behind its hull of competing phases."]}}